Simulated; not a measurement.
{"formula": "SrAt2·2H2O", "space_group": "C2/c", "property": "electric field gradients and quadrupole couplings", "method": {"name": "r²SCAN", "program": "dft", "known_error": "In our tests on 74 crystals, 83 quadrupole couplings of various elements lay typically 10% from the measured ones, and within 25% four times in five, though small ones can be far off."}, "notes": ["The gradients are for atoms at rest. Vzz is the tensor's principal value of largest size. A coupling is the size of eQVzz/h, for the isotope's tabulated quadrupole moment Q (Stone, IAEA, INDC(NDS)-0833, 2021). A site's number counts its element's sites in the structure's order.", "Spin–orbit coupling is left out, which can move the gradients at and beside At. In our tests it moved some heavy elements' by next to nothing, and Bi's in Bi₂Se₃ by over half.", "We haven't compared a gradient at At with measurement, so the known error doesn't cover it.", "Our tests had no ²H. Where water or a CH₃, NH₃ or NH₄ group turns, a measured coupling is an average, and can be far smaller.", "The remaining notes are on the crystal's structure and ground state.", "Nearly all the compounds of At from which the hull is built are copies of like elements' compounds, so a missing competing phase is likelier than usual.", "Spin–orbit coupling, left out unless a result names it, is strong in At. In our r²SCAN tests it raised four astatides' formation energies by 0.2 eV per At atom, lowered KAtF₄'s by as much, and narrowed the astatides' gaps by up to 0.9 eV.", "The gap in r²SCAN is typically 20 to 30% too narrow, by our tests.", "With spin–orbit coupling a gap in r²SCAN is usually too narrow, so it needn't be nearer the real one than the gap without."], "caution": "Some of these results are doubtful; see the notes after them.", "structure": {"cell": {"a": 11.154, "b": 7.576, "c": 8.418, "beta": 110.93}, "sites": [["Sr", "4e", 0, 0.0906, 0.25], ["O", "8f", 0.0078, 0.1971, 0.947], ["H", "8f", 0.0652, 0.2739, 0.6124], ["H", "8f", 0.0824, 0.2717, 0.9602], ["At", "8f", 0.2039, 0.4763, 0.3411]], "relaxed_in": "r²SCAN", "starting_structure": "a guess, made by putting other elements into a known structure and scaling its cell"}, "values": {"sites": {"Sr": {"Vzz_1e21_V_per_m2": 6.12, "asymmetry": 0.67, "isotope": "87Sr", "quadrupole_coupling_size_MHz": 45.1, "highest_NQR_line_MHz": 7.25}, "O": {"Vzz_1e21_V_per_m2": -13.2, "asymmetry": 0.81, "Vzz_axis": "at 90° to the line to its nearest atom, an H", "isotope": "17O", "quadrupole_coupling_size_MHz": 8.18, "highest_NQR_line_MHz": 2.23}, "H1": {"Vzz_1e21_V_per_m2": 3.66, "asymmetry": 0.1, "isotope": "2H", "quadrupole_coupling_size_MHz": 0.253, "highest_NQR_line_MHz": 0.196}, "H2": {"Vzz_1e21_V_per_m2": 3.67, "asymmetry": 0.11, "isotope": "2H", "quadrupole_coupling_size_MHz": 0.253, "highest_NQR_line_MHz": 0.197}, "At": {"Vzz_1e21_V_per_m2": -13.8, "asymmetry": 0.96}}}, "ground_state": {"method": "r²SCAN", "program": "dft", "energy_above_hull_meV_per_atom": 0, "magnetic_order": "none"}, "notes_on_the_results": {"notes": ["By Löwdin's projections, O's p orbital along the axis of Vzz holds 1.90 electrons, and the two across it 1.56 each on average. These counts move charge from anions to cations, so they compare only between sites with like neighbours, and to about 0.03 electron. In our tests such counts followed large changes of a gradient, but not always those of about 10%.", "Where the asymmetry is near 1, Vzz's sign and axis say little."]}, "run_times": {"this_property": ["r²SCAN single point with electric field gradients (18 atoms, 144 k-points): 16 s on 16 vCPUs (Intel Xeon).", "r²SCAN single point (18 atoms, 144 k-points): 20 s on 16 vCPUs (Intel Xeon).", "Together these used 9.6 vCPU-minutes."]}}